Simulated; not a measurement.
{"formula": "Cs2AgBiBr6", "space_group": "Fm-3m", "property": "the gap in a hybrid made for molecules, with unscreened exchange at long range", "method": {"name": "a long-range corrected hybrid, starting from the crystal as relaxed in r²SCAN+rVV10", "program": "dft", "settings": {"hybrid": "LC-wPBE"}, "run_in": "LC-ωPBE", "as_run": ["The DFT code calculated the crystal as relaxed in r²SCAN+rVV10, with no atom moved, in LC-ωPBE, which has no exact exchange at short range and 100% at long range, on PBE."], "in_general": "CAM-B3LYP (Yanai et al., 2004) and LC-ωPBE (Vydrov and Scuseria, 2006) lack a crystal's screening. Spin–orbit coupling and zero-point motion are left out. Allowing for those, in our tests CAM-B3LYP's gaps were 1 to 3 eV too wide in semiconductors and main-group oxides, and LC-ωPBE's 4 to 5, reaching 5 and 7 with partly filled d shells. CAM-B3LYP was within about 1 eV in alkali halides and alkaline-earth fluorides. The DFT code gives the levels and the moments. Our own scripts find the band edges, taking levels between the k-mesh's points from a like hybrid of shorter range.", "caveats": ["Spin–orbit coupling, which is left out, may narrow this gap. In our tests on 266 insulators with bismuth, pooled over methods from PBE and r²SCAN to hybrids and G₀W₀, it took 0.45 eV off the gap in the median, and up to 1.7."]}, "notes": ["The DFT code calculated the crystal as relaxed in r²SCAN+rVV10, with no atom moved, in LC-ωPBE, which has no exact exchange at short range and 100% at long range, on PBE."], "structure": {"cell": {"a": 11.236}, "sites": [["Cs", "8c", 0.25, 0.25, 0.25], ["Ag", "4a", 0, 0, 0], ["Bi", "4b", 0.5, 0.5, 0.5], ["Br", "24e", 0.2472, 0, 0]], "relaxed_in": "r²SCAN+rVV10", "starting_structure": "a calculated one from the Materials Project"}, "values": {"band_gap_by_LC-ωPBE_in_eV": 6.42}, "notes_on_the_results": {"notes": ["Band gap (LC-ωPBE): 6.42 eV, indirect, from X to L. The least direct gap is 7.65 eV, at a point near k = (0.73, 0.52, 0.26). Spin–orbit coupling, which is left out, may narrow this gap. In our tests on 266 insulators with bismuth, pooled over methods from PBE and r²SCAN to hybrids and G₀W₀, it took 0.45 eV off the gap in the median, and up to 1.7. r²SCAN+rVV10's own gap is 1.60 eV, and its least direct gap is 2.68 eV. Here k is in the reciprocal axes of the conventional cell."]}, "run_times": {"this_calculation": ["LC-ωPBE single point (10 atoms, 3×3×3 k-mesh): 27 s on 16 vCPUs (Intel Xeon).", "The DFT code, double-range-separated hybrid single point with band energies (10 atoms, 3×3×3 k-mesh, bands at 4 k-points): 51 s on 16 vCPUs (Intel Xeon).", "Together these used 21 vCPU-minutes."]}}